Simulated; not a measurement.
{"formula": "BaSi(AsO4)2", "space_group": "C2/m", "property": "Bader charges", "method": {"name": "r²SCAN, with Bader's analysis of the density", "program": "our DFT code", "known_error": "In our tests on over 100 crystals, our DFT code's and VASP's mean charges of an element differed by 0.01 e in the median, and by about 0.3 e at most, in perchlorates, where our DFT code's match a calculation with all the electrons."}, "notes": ["Sites are numbered by element in the order of the structure's list, and are given only where an element's atoms differ by 0.05 e or more.", "A Bader charge is not an oxidation state: in a salt it's usually smaller, and in an alloy it also counts how the atoms share the space.", "Our own script averages the atoms' charges, and gives any maximum of the density on a bond between two like atoms of a non-metal or metalloid to those atoms.", "The remaining notes are on the crystal's structure and ground state.", "The gap in r²SCAN is typically 20 to 30% too narrow, by our tests."], "values": {"mean_charges_e": {"Ba": 1.7, "Si": 3.36, "As": 2.87, "O": -1.35}, "charges_of_unlike_sites_e": {"O1": -1.36, "O2": -1.27, "O3": -1.39}, "mean_basin_volumes_Å3": {"Ba": 24.8, "Si": 2.5, "As": 7.6, "O": 14.6}}, "structure": {"cell": {"a": 8.02, "b": 5.197, "c": 7.739, "beta": 94.76}, "sites": [["Ba", "2a", 0, 0, 0], ["Si", "2c", 0, 0, 0.5], ["As", "4i", 0.3687, 0, 0.6878], ["O", "4i", 0.2176, 0, 0.5252], ["O", "4i", 0.3178, 0, 0.8915], ["O", "8j", -0.0062, 0.2377, 0.668]], "relaxed_in": "r²SCAN", "starting_structure": "a calculated one from the Open Quantum Materials Database"}, "ground_state": {"method": "r²SCAN", "program": "our DFT code", "energy_above_hull_meV_per_atom": 42, "magnetic_order": "none"}, "run_times": {"this_property": ["Our DFT code, r²SCAN single point with Bader charges (12 atoms, 256 k-points): 29 s on 4 vCPUs (AMD EPYC)."]}}